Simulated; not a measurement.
{"formula": "SrRuSi2", "space_group": "P2_1/m", "property": "plasma frequency and Fermi velocity", "method": {"name": "r²SCAN", "program": "The DFT code and BoltzTraP2 26.3.1", "known_error": "In our tests on 28 metals, its plasma frequencies missed the measured ones by 13% in the median and were mostly too high, most of all in the magnets Fe and FeSn, at 1.7 and 2.6 times the measured."}, "notes": ["BoltzTraP2 interpolated the bands from 378 irreducible k-points. The sums over the Fermi surface are at 300 K, without spin–orbit coupling. The plasma frequency is Drude's, unscreened. All electrons are taken to have one mean free path λ, which isn't calculated. Correlations that make electrons heavier are left out."], "structure": {"cell": {"a": 4.632, "b": 4.045, "c": 8.441, "beta": 102.92}, "sites": [["Sr", "2e", 0.0818, 0.25, 0.1969], ["Ru", "2e", 0.3782, 0.25, 0.6113], ["Si", "2e", 0.4662, 0.25, 0.9082], ["Si", "2e", 0.8273, 0.25, 0.5066]], "relaxed_in": "r²SCAN", "starting_structure": "a calculated one from the Open Quantum Materials Database"}, "values": {"plasma_frequency_eV": 3.67, "rms_fermi_velocity_1e5_m_per_s": 5.12, "resistivity_times_mean_free_path_1e-16_ohm_m2": 19.5, "lowest_plasma_frequency_eV": 2.68, "highest_plasma_frequency_eV": 4.29, "resistivity_times_mean_free_path_along_best_axis_1e-16_ohm_m2": 14.9, "resistivity_times_mean_free_path_along_worst_axis_1e-16_ohm_m2": 33.9}, "ground_state": {"method": "r²SCAN", "program": "dft", "energy_above_hull_meV_per_atom": 18, "magnetic_order": "none"}, "notes_on_the_results": {"notes": ["The plasma frequency is 4.29 eV along b, 3.85 at 16° from the normal to the bc plane and 2.68 at 16° from c, with a root mean square of 3.67. On their own k-mesh, these sums have 0.38 states per eV and atom at the Fermi level.", "The resistivity times λ is 14.9 × 10⁻¹⁶ Ω m² along b, 17.4 at 19° from the normal to the bc plane and 33.9 at 19° from c, with a harmonic mean of 19.5."]}, "run_times": {"this_property": ["r²SCAN single point with band energies, 3 runs (8 atoms, 280 k-points): from 9 s (bands at 144 k-points) to 14 s (bands at 320 k-points) on 16 vCPUs (AMD EPYC), summing to 34 s.", "BoltzTraP2, band interpolation and Boltzmann transport, 2 runs (8 atoms, 5 bands): 5 s (144 irreducible k-points) and 5 s (378 irreducible k-points) on 4 vCPUs (AMD EPYC).", "Together these used 9.7 vCPU-minutes."]}}